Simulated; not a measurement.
{"formula": "BaCuCl3", "space_group": "P2_1/c", "property": "electric field gradients and quadrupole couplings", "method": {"name": "r²SCAN+rVV10", "program": "dft", "known_error": "In our tests on 74 crystals, 83 quadrupole couplings of various elements lay typically 10% from the measured ones, and within 25% four times in five, though small ones can be far off."}, "notes": ["The gradients are for atoms at rest. Vzz is the tensor's principal value of largest size. A coupling is the size of eQVzz/h, for the isotope's tabulated quadrupole moment Q (Stone, IAEA, INDC(NDS)-0833, 2021). A site's number counts its element's sites in the structure's order.", "The remaining notes are on the crystal's structure and ground state.", "r²SCAN binds monovalent Cu in halides too weakly against divalent Cu and the metal, by 0.3 to 0.5 eV for each Cu atom in our tests against measurement. So it makes the real CuCl, CuBr and CuI unstable, and halides with less Cu too stable.", "r²SCAN+rVV10 puts Cu's and Ag's filled d levels too high, so such a compound's gap is typically 1 to 2 eV too narrow, and can close."], "structure": {"cell": {"a": 6.359, "b": 8.508, "c": 11.396, "beta": 124.07}, "sites": [["Ba", "4e", 0.1753, 0.1137, 0.2482], ["Cu", "4e", 0.145, 0.6209, 0.0629], ["Cl", "4e", 0.0947, 0.1769, 0.9508], ["Cl", "4e", 0.3167, 0.6803, 0.9414], ["Cl", "4e", 0.3442, 0.0328, 0.7488]], "relaxed_in": "r²SCAN+rVV10", "starting_structure": "a calculated one from the Alexandria database"}, "values": {"sites": {"Ba": {"Vzz_1e21_V_per_m2": 5.6, "asymmetry": 0.33, "isotope": "137Ba", "quadrupole_coupling_size_MHz": 32.0, "highest_NQR_line_MHz": 16.3}, "Cu": {"Vzz_1e21_V_per_m2": 10.5, "asymmetry": 0.08, "Vzz_axis": "at 79° to its shortest bond (to Cl)", "isotope": "63Cu", "quadrupole_coupling_size_MHz": 55.6, "highest_NQR_line_MHz": 27.9}, "Cl1": {"Vzz_1e21_V_per_m2": 6.71, "asymmetry": 0.48, "isotope": "35Cl", "quadrupole_coupling_size_MHz": 13.3, "highest_NQR_line_MHz": 6.88}, "Cl2": {"Vzz_1e21_V_per_m2": 5.84, "asymmetry": 0.34, "isotope": "35Cl", "quadrupole_coupling_size_MHz": 11.5, "highest_NQR_line_MHz": 5.88}, "Cl3": {"Vzz_1e21_V_per_m2": 8.41, "asymmetry": 0.5, "isotope": "35Cl", "quadrupole_coupling_size_MHz": 16.6, "highest_NQR_line_MHz": 8.65}}}, "ground_state": {"method": "r²SCAN+rVV10", "program": "dft", "energy_above_hull_meV_per_atom": 28, "magnetic_order": "none"}, "notes_on_the_results": {"notes": ["Among the atoms of Cu, Vzz lies along 2 different directions.", "By Löwdin's projections, Cu's d orbitals hold 9.83 electrons, and dxy + dx²−y² − (dxz + dyz)/2 − dz² is +0.01, with z along the axis of Vzz. These counts move charge from anions to cations, so they compare only between sites with like neighbours, and to about 0.03 electron. A positive imbalance makes Vzz more positive, but uneven p orbitals, which aren't counted, often outweigh it."]}, "run_times": {"this_property": ["r²SCAN+rVV10 single point with electric field gradients (20 atoms, 72 k-points): 17 s on 16 vCPUs (Intel Xeon).", "r²SCAN+rVV10 single point (20 atoms, 72 k-points): 39 s on 16 vCPUs (Intel Xeon).", "Together these used 15 vCPU-minutes."]}}